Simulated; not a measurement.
{"formula": "MgSiO3", "space_group": "Pbca", "property": "orbital make-up of the electronic states", "method": {"name": "r²SCAN, with Löwdin's projections of the states", "program": "our DFT code", "known_error": "In our tests on 61 crystals, our DFT code and VASP agreed within 0.05 eV on a centre and 1 point on a share nine times in ten, but another choice of orbitals often changes a share by 10 to 60% of itself, and typically moves a centre by 0.1 eV, or by 0.3 for an early metal's d and 0.7 for a metal's p."}, "notes": ["Our DFT code projects the states on free atoms' orbitals, made orthogonal by Löwdin's method, and our own script averages over energy, so counts and shares are approximate.", "A shell's centre is the mean energy of the middle 80% of its filled states, over all its element's atoms, and its marks are the means around their 10% and 90% points. Its count includes its share of the bonds, so a formally empty shell has one too.", "What a shell has below the lowest energy that is counted, as in the 2s bands of N, O and F, is left out, so its count can be short.", "Energies are from the valence-band top, and states are counted down to −12 eV. A shell may have gaps between its marks, so its centre is a mean and needn't be a level. Weight in a distant band can pull a mark far out, and the centre too.", "The shares of the highest filled and the lowest empty state are means over any states that are degenerate with them. Those within 0.3 eV can differ, since a flatter band nearby can outweigh that state.", "The remaining notes are on the crystal's structure and ground state.", "The gap in r²SCAN is typically 20 to 30% too narrow, by our tests."], "caution": "Some of these results are doubtful; see the notes after them.", "values": {"filled_shells": {"Si 3p": {"electrons_per_atom": 0.9, "centre_eV": -4.39, "lower_mark_eV": -6.7, "upper_mark_eV": -1.9}, "O 2p": {"electrons_per_atom": 5.3, "centre_eV": -2.59, "lower_mark_eV": -5.8, "upper_mark_eV": -0.6}}, "shares_within_0.3_eV_of_the_valence_band_top_percent": {"O 2p": 97, "Si 3p": 1, "the rest": 2}, "shares_within_0.3_eV_of_the_conduction_band_bottom_percent": {"O 2p": 3, "Si 3p": 2, "the rest": 96}, "shares_of_the_highest_filled_state_percent": {"O 2p": 98, "Si 3p": 1, "the rest": 1}, "shares_of_the_lowest_empty_state_percent": {"Si 3p": 1, "O 2p": 1, "the rest": 99}}, "structure": {"cell": {"a": 5.174, "b": 18.238, "c": 8.811}, "sites": [["Mg", "8c", 0.1359, 0.1241, 0.1543], ["Mg", "8c", 0.143, 0.1232, 0.5128], ["Si", "8c", 0.0497, 0.7284, 0.6582], ["Si", "8c", 0.2004, 0.0265, 0.8373], ["O", "8c", 0.0327, 0.6833, 0.1596], ["O", "8c", 0.0412, 0.6889, 0.4973], ["O", "8c", 0.1062, 0.5525, 0.6939], ["O", "8c", 0.1674, 0.1969, 0.7213], ["O", "8c", 0.1882, 0.5674, 0.9827], ["O", "8c", 0.1987, 0.5623, 0.3402]], "relaxed_in": "r²SCAN", "starting_structure": "a measured one from the Crystallography Open Database"}, "ground_state": {"method": "r²SCAN", "program": "our DFT code", "energy_above_hull_meV_per_atom": 0, "magnetic_order": "none"}, "notes_on_the_results": {"notes": ["The rest of the states lies in shells that aren't named, such as most elements' outer s, or in no orbital, as between the atoms. At the conduction-band bottom it is so large that the named shells are a poor description. Most metals' empty p shells aren't projected on, so their neighbours' counts and shares take in part of that weight."]}, "run_times": {"this_property": ["Our DFT code, r²SCAN single point with density of states (80 atoms, 45 k-points, 231-point k-mesh for the density of states): 2.5 min on 16 vCPUs (AMD EPYC)."]}}